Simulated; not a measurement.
{"formula": "BaGd2Sc2O7", "space_group": "P4_2/mnm", "property": "altermagnetism and spin splitting", "method": {"name": "r²SCAN", "program": "dft", "known_error": "Its classing of a given order agreed with a second analysis for all 137 antiferromagnets in our tests, and r²SCAN overstated the largest splitting by 40% in the one metal that we set against photoemission (Yang et al., arXiv:2405.12575)."}, "notes": ["These values belong to the calculated collinear order, which may well not be the real one, and another order would have others.", "The remaining notes are on the crystal's structure and ground state.", "The gap in r²SCAN is typically 20 to 30% too narrow, by our tests.", "r²SCAN can choose the wrong magnetic order, or give one to a crystal that really has none."], "caution": "Some of these results are doubtful; see the notes after them.", "structure": {"cell": {"a": 5.78, "c": 19.909}, "sites": [["Ba", "4f", 0.2387, 0.2387, 0], ["Gd", "8j", 0.2195, 0.2195, 0.1854], ["Sc", "8j", 0.2406, 0.2406, 0.3958], ["O", "4e", 0, 0, 0.0951], ["O", "4e", 0, 0, 0.3667], ["O", "4g", 0.2859, 0.7141, 0], ["O", "8h", 0, 0.5, 0.1171], ["O", "8j", 0.3207, 0.3207, 0.2876]], "relaxed_in": "r²SCAN", "starting_structure": "a calculated one from the Materials Project"}, "values": {"is_altermagnet": true, "largest_spin_moment_within_a_sphere_μB": 6.82, "wave_type": "d", "mean_splitting_in_the_top_1_eV_of_filled_states_eV": 0.007, "mean_splitting_in_the_bottom_1_eV_of_empty_states_eV": 0.002, "largest_splitting_in_those_filled_states_eV": 0.066, "is_clearly_below_other_sorts_of_order": false, "best_other_order_less_best_altermagnet_meV_per_magnetic_atom": 0.0}, "ground_state": {"method": "r²SCAN", "program": "dft", "energy_above_hull_meV_per_atom": 0, "magnetic_order": "antiferromagnetic", "kind_of_order_is_decided_in_this_method": false}, "notes_on_the_results": {"notes": ["In the calculated order, spins are opposed in all of the Gd–Gd pairs at 3.59 Å and in half at 3.89 Å. The real crystal's pattern can be another.", "It is an altermagnet, of d-wave type. No translation or inversion takes one spin's atoms to the other's, but a twofold rotation does. So the two spins' bands are split, with a sign that changes across two surfaces through Γ. Of the orders that were searched, the best that isn't an altermagnet lies within 0.5 meV per Gd of it, which is too close to rank. That compares the best order of each sort on the structure and k-points of the search's rougher runs, and so leaves out what each gains by relaxing. The two oppose about the same shares of the near pairs of spins, so a list of orders by those shares may show them as one. An order that alternates from cell to cell is no altermagnet. For each of the 7 distinct ways to double the cell, the one that is most like this order was also run, with no atom moved from this order's own relaxed structure. The lowest of those, which alternates across the (001) planes, lies within 0.5 meV per Gd of it, which is too close to rank. The energy that is given for the best other order counts the lowest of the doubled cells too.", "The splittings leave out spin–orbit coupling, and are between each band and the same band of the other spin at its k-point. A mean splitting is over a mesh of 251 k-points that is skewed to keep off the planes where symmetry allows no splitting. The largest splitting found in the top 1 eV of the filled states is 0.066 eV, between −0.16 and −0.09 eV from the valence top, at a point near k = (0.41, 0.18, 0.28). Bands are paired in order of energy, which understates a splitting where they cross. Here k is in the reciprocal axes of the conventional cell.", "The remaining notes are on the crystal's structure and ground state.", "The magnetic order is undecided, since the lowest states are too close to rank with confidence.", "The gap depends on the order: in r²SCAN and on the same k-points, another state, with a net moment of 3.5 μB per formula unit, has a gap that is 0.07 eV narrower."]}, "run_times": {"this_property": ["r²SCAN single point with band energies (48 atoms, 64 k-points, bands at 125 k-points, spin-polarised): 3.3 min on 16 vCPUs (AMD EPYC).", "r²SCAN single point, 8 runs (spin-polarised): from 73 s (48 atoms, 64 k-points) to 3.2 min (96 atoms, 32 k-points) on 16 vCPUs (AMD EPYC), summing to 20 min.", "Together these used 6.2 vCPU-hours."]}}